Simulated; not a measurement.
{"formula": "Y2MgIr2", "space_group": "Immm", "property": "Bader charges", "method": {"name": "r²SCAN, with Bader's analysis of the density", "program": "our DFT code", "known_error": "In our tests on over 100 crystals, our DFT code's and VASP's mean charges of an element differed by 0.01 e in the median, and by about 0.3 e at most, in perchlorates, where our DFT code's match a calculation with all the electrons."}, "notes": ["A Bader charge is not an oxidation state: in a salt it's usually smaller, and in an alloy it also counts how the atoms share the space.", "Our own script averages the atoms' charges, and gives any maximum of the density on a bond between two like atoms of a non-metal or metalloid to those atoms.", "Electrons between the atoms, as in an electride, count as an atom's unless the density has a maximum there.", "The values leave out spin–orbit coupling."], "structure": {"cell": {"a": 4.253, "b": 5.917, "c": 8.297}, "sites": [["Y", "4i", 0, 0, 0.2954], ["Mg", "2b", 0, 0.5, 0.5], ["Ir", "4g", 0, 0.2776, 0]], "relaxed_in": "r²SCAN", "starting_structure": "a calculated one from the Alexandria database"}, "values": {"mean_charges_e": {"Y": 1.65, "Mg": 1.47, "Ir": -2.39}, "mean_basin_volumes_Å3": {"Y": 15.7, "Mg": 6.8, "Ir": 33.1}}, "ground_state": {"method": "r²SCAN", "program": "our DFT code", "energy_above_hull_meV_per_atom": 0, "magnetic_order": "none"}, "run_times": {"this_property": ["Our DFT code, r²SCAN single point with Bader charges (5 atoms, 864 k-points): 17 s on 4 vCPUs (AMD EPYC)."]}}